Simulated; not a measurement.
{"formula": "NaGdCu6O8", "space_group": "Pm-3", "property": "electric field gradients and quadrupole couplings", "method": {"name": "r²SCAN+U (U = 3 eV on Cu)", "program": "dft", "known_error": "In our tests on 74 crystals, none a known magnet or with a U, 83 quadrupole couplings lay typically 10% from the measured ones, but small ones can be far off, and in four salts with nearly degenerate d orbitals Fe's Mössbauer splittings were mostly 1.6 to 3 times too large."}, "notes": ["The gradients are for atoms at rest. Vzz is the tensor's principal value of largest size. A coupling is the size of eQVzz/h, for the isotope's tabulated quadrupole moment Q (Stone, IAEA, INDC(NDS)-0833, 2021).", "Spin–orbit coupling is left out, which can move the gradients at and beside Gd. In our tests it moved some heavy elements' by next to nothing, and Bi's in Bi₂Se₃ by over half.", "The gradient at Gd is less sure than the known error says: in our tests on three metals, Gd's was 0.4 to 1.6 times the measured one.", "The remaining notes are on the crystal's structure and ground state.", "In our tests on ten oxides and oxychlorides of divalent Cu, the gap in r²SCAN with a U missed measured ones by 0.4 eV on average, and was from 1.0 too narrow to 0.4 too wide.", "r²SCAN+U can choose the wrong magnetic order, or give one to a crystal that really has none."], "caution": "The crystal's structure or ground state is in some doubt; see the notes after the results.", "values": {"sites": {"Na": {"Vzz_1e21_V_per_m2": 0.149, "asymmetry": 0.76, "isotope": "23Na", "quadrupole_coupling_size_MHz": 0.376, "highest_NQR_line_MHz": 0.205}, "Gd": {"Vzz_1e21_V_per_m2": 0.89, "asymmetry": 0.48, "isotope": "155Gd", "quadrupole_coupling_size_MHz": 27.5, "highest_NQR_line_MHz": 14.3}, "Cu": {"Vzz_1e21_V_per_m2": -3.64, "asymmetry": 0.12, "isotope": "63Cu", "quadrupole_coupling_size_MHz": 19.3, "highest_NQR_line_MHz": 9.7}, "O": {"Vzz_1e21_V_per_m2": -9.74, "asymmetry": 0.15, "isotope": "17O", "quadrupole_coupling_size_MHz": 6.03, "highest_NQR_line_MHz": 1.8}}}, "structure": {"cell": {"a": 5.556}, "sites": [["Na", "1a", 0, 0, 0], ["Gd", "1b", 0.5, 0.5, 0.5], ["Cu", "6f", 0.2418, 0, 0.5], ["O", "8i", 0.2531, 0.2531, 0.2531]], "relaxed_in": "r²SCAN+U (U = 3 eV on Cu)", "starting_structure": "a calculated one, made by putting other elements into a structure from the Materials Project or the Crystallography Open Database and relaxing it with the learned potential PET-OMat"}, "ground_state": {"method": "r²SCAN+U", "program": "dft", "energy_above_hull_meV_per_atom": 20, "magnetic_order": "antiferromagnetic"}, "notes_on_the_results": {"notes": ["Among the atoms of Cu, Vzz lies along 5 different directions.", "By Löwdin's projections, Cu's d orbitals hold 9.34 electrons, and dxy + dx²−y² − (dxz + dyz)/2 − dz² is −0.51, with z along the axis of Vzz. These counts move charge from anions to cations, so they compare only between sites with like neighbours, and to about 0.03 electron. A positive imbalance makes Vzz more positive, but uneven p orbitals, which aren't counted, often outweigh it.", "The gradients are those of the magnetic state, whose order, uneven filling of the orbitals or slight distortion can give a site a gradient or an asymmetry that the structure's symmetry forbids. Where it makes a site's atoms differ, the largest is given. Vzz runs from −3.64 to −3.32 at Cu. An NQR line leaves out the hyperfine field of that order, which would split it.", "The remaining notes are on the crystal's structure and ground state.", "In its magnetic order, a distortion strains the crystal by up to 0.5% and shifts atoms by up to 0.04 Å, which is averaged out in the structure that is given.", "The electrons with a U may settle in several states, and this is the lowest that a search found in this cell."]}, "run_times": {"this_property": ["r²SCAN+U single point with electric field gradients (32 atoms, 120 k-points, spin-polarised): 5.8 min on 16 vCPUs (Intel Xeon).", "r²SCAN+U single point (32 atoms, 120 k-points, spin-polarised): 5.2 min on 16 vCPUs (Intel Xeon).", "Together these used 2.9 vCPU-hours."]}}